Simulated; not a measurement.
{"formula": "SrCa3Zn", "space_group": "P2_1/m", "property": "magnetic ground state among collinear orders", "method": {"name": "r²SCAN", "program": "dft", "known_error": "On metals with no moment on V to Ni or in an f shell in our tests, it told rightly whether a magnet has a net moment or is an antiferromagnet in 4 of 7, gave moments to 7 of 18 that have no magnetic order, and made weak magnets' moments several times too large. Its competing phases and elements may have used any of our builds. Put on one zero, their energies agreed within 0.13 meV per atom in nine of ten, but about one magnetic run in fifty ended in another state."}, "notes": ["The moments are spins alone, and a site's is that within a sphere whose radius is about 0.4 of its atom's shortest bond.", "A label such as Ca1 counts that element's sites, in the structure's order."], "caution": "Some of these results are doubtful; see the notes after them.", "structure": {"cell": {"a": 6.157, "b": 7.963, "c": 8.19, "beta": 99.88}, "sites": [["Sr", "2e", 0.027, 0.25, 0.0826], ["Ca", "2e", 0.9077, 0.25, 0.5702], ["Ca", "4f", 0.453, 0.0146, 0.7565], ["Zn", "2e", 0.3614, 0.25, 0.453]], "relaxed_in": "r²SCAN", "starting_structure": "a calculated one from the Alexandria database"}, "values": {"magnetic_order": "antiferromagnetic", "kind_of_order_is_decided_in_this_method": true, "net_moment_μB_per_formula_unit": 0.0, "site_moments_μB": {"Sr": [0.03, -0.03], "Ca1": [0.04, -0.04], "Zn": [0.13, -0.13]}}, "ground_state": {"method": "r²SCAN", "program": "dft", "energy_above_hull_meV_per_atom": 54}, "notes_on_the_results": {"notes": ["By their coarse meshes of k-points, the list's energies can be several meV off.", "Another structure of this formula, one from Alexandria in space group Cm, lies 35 meV per atom below the crystal.", "Spins are parallel out to 4.35 Å, and opposed in all of the Zn–Zn pairs at 6.12 Å and in all at 6.16 Å. The spins form alternating (1 0 −2) layers, 3.7 Å apart. Only some starts reach its moments, and DFT often gives such a metal moments that the real one lacks, so this one's may not be real.", "This is the lowest state found from seven collinear starts. The list's distances and energies, per Zn, are from rougher runs with fewer k-points, on the structure relaxed from parallel spins. With the two compared states relaxed and with the full k-points, this state lies 17.4 meV per Zn below parallel spins."]}}